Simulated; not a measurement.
{"formula": "ZrCuSiAs", "space_group": "P4/nmm", "property": "dilute substitutional solute", "of": {"solute": "Bi"}, "method": {"name": "r²SCAN supercell, relaxed in a fixed cell and corrected for its strain", "program": "dft", "known_error": "In pure non-magnetic metals, plain r²SCAN missed 22 measured heats of solution by 0.13 eV on average and up to 0.5, 32 changes of volume by 0.6 Å³ and up to 3.8, with transition metals' the worst, and 18 bindings with a vacancy by 0.07 eV and up to 0.2, and all three heats at saturation were 0.3 to 0.7 eV too high; no compound was checked."}, "notes": ["One atom of Bi took the place of one of Si or As or Zr or Cu in a supercell of 64 atoms that repeats every 10.3 Å, and the atoms were relaxed in the fixed cell. Each of four unlike sites was calculated."], "caution": "Some of these results are doubtful; see the notes after them.", "values": {"replaces": "Si", "heat_of_solution_from_its_element_eV": 1.76, "chemical_potential_of_the_replaced_atom_for_that_heat_from_its_element_eV": 0.0, "heat_of_solution_at_saturation_eV": 1.76, "change_of_volume_Å3_per_solute_atom": 13.6}, "structure": {"origin_choice": 2, "cell": {"a": 3.65, "c": 9.707}, "sites": [["Zr", "2c", 0.25, 0.25, 0.2785], ["Cu", "2a", 0.75, 0.25, 0], ["Si", "2b", 0.75, 0.25, 0.5], ["As", "2c", 0.25, 0.25, 0.8245]], "relaxed_in": "r²SCAN", "starting_structure": "a calculated one from the Materials Project"}, "ground_state": {"method": "r²SCAN", "program": "dft", "energy_above_hull_meV_per_atom": 14, "magnetic_order": "none"}, "notes_on_the_results": {"notes": ["Its heat of solution on Si is 1.76 eV, counted from rhombohedral Bi (space group R-3m). That is for the growth of the host that favours the solute most, with a chemical potential, counted from the element at 0 K, of 0.00 eV for Si, in equilibrium with elemental Si. The heat would be 1.92 eV on As, 2.76 eV on Zr and 4.30 eV on Cu, in the growth that favours each. So those differences needn't be site preferences. The Bi prefers the site of Si to that of As by 0.27 eV where the host is grown poorest in Si or Zr or Cu, and the site of Si to that of As by 0.16 eV where it is poorest in As. None of the compounds of Bi that were calculated would form first in that growth, so the heat at saturation is the same. The higher the heat at saturation, the less dissolves.", "With the Bi on Si, relaxing moves the nearest atoms: 4 Si by 0.15 Å outwards; 4 Zr by 0.10 Å outwards. The Bi stays on the site, and as nearest neighbours has 4 Si at 2.73 Å and 4 Zr at 2.92 Å. By the cell's stress and the host's bulk modulus, each atom of Bi would swell the crystal by 13.6 Å³, or 84% of a mean atom's volume. For the fixed cell's strain, 0.05 eV has been taken off its energy there. For a large misfit, larger cells changed the heats by up to 0.2 eV in our three tests, and may change them by more. This state has no moments, and no run started with one on the solute.", "On As the Bi would change the volume by +12.2 Å³, and has 4 Cu at 2.65 Å and 4 Zr at 2.86 Å. On Zr it would change the volume by +15.3 Å³, and has 4 Si at 2.79 Å, 4 As at 2.98 Å and 4 Cu at 3.50 Å. On Cu it would change the volume by +21.9 Å³, and has 4 Cu at 2.70 Å and 4 As at 2.80 Å.", "No site between the atoms was calculated. Each cell was relaxed again after the Bi had been pushed 0.3 Å off its place, so that no symmetry could hold it. That gained no more than 0.02 eV. A lower form may still have been missed. Zero-point motion and the entropy of vibrations are left out."]}, "run_times": {"this_property": ["Choice of a supercell: 3 s on 16 vCPUs (Intel Xeon).", "r²SCAN single point, 3 runs (8 atoms, 1,176 k-points): 28 to 33 s each on 4 vCPUs (Intel Xeon), summing to 94 s.", "r²SCAN single point, 8 runs (64 atoms): from 21 s (16 k-points, spin-polarised) to 2.0 min (147 k-points) on 16 vCPUs, summing to 7.1 min.", "r²SCAN relaxation in a fixed cell, 12 runs (64 atoms, 16 k-points): from 16 s (4 steps) to 47 s (5 steps) on 16 vCPUs, summing to 6.3 min.", "Together these used 3.7 vCPU-hours.", "Its runs, timed or not, include those on the perfect crystal, but not any shared ones behind its elements' energies and its competing phases."]}}